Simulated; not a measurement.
{"formula": "MgGa2SiN4", "space_group": "I-42m", "property": "Seebeck coefficient against doping and temperature", "of": {"carriers": "electrons"}, "method": {"name": "Boltzmann equation at a constant relaxation time, on HSE06's bands with spin–orbit coupling, as our own script fitted them to its levels and r²SCAN's", "program": "The DFT code and BoltzTraP2 26.3.1"}, "notes": ["BoltzTraP2 interpolated the bands from 200 k-points that symmetry leaves distinct, and misses further points near the edges by about 1 meV.", "Each mass is that of one parabolic band with as many electrons and the same conductivity or Seebeck coefficient.", "The values without an axis are for grains of all orientations side by side.", "While one sign of carrier conducts, the coefficient depends on how the relaxation time changes with energy, and not on its length. The second set of values has scattering in proportion to the density of states, which in doped crystals missed measurements by more, nearly always falling short, and sometimes had the wrong sign.", "Doping only moves the Fermi level in the static crystal's bands, which is crude at 10²¹ per cm³. Phonon drag and polarons are left out, and whether the crystal can be so doped or so heated isn't calculated.", "The remaining notes are on the crystal's structure and ground state.", "The gap in r²SCAN is typically 20 to 30% too narrow, by our tests."], "caution": "Some of these results are doubtful; see the notes after them.", "structure": {"cell": {"a": 4.538, "c": 8.505}, "sites": [["Mg", "2a", 0, 0, 0], ["Ga", "4d", 0, 0.5, 0.25], ["Si", "2b", 0, 0, 0.5], ["N", "8i", 0.2211, 0.2211, 0.3793]], "relaxed_in": "r²SCAN", "starting_structure": "a calculated one from the Alexandria database"}, "values": {"net_doping_per_cm3": [1e+18, 1e+19, 1e+20, 1e+21], "seebeck_coefficient_microvolt_per_K": {"300 K": [-336, -154, -43, null], "600 K": [-427, -235, -84, null], "900 K": [-484, -289, -124, null]}, "seebeck_coefficient_with_scattering_by_density_of_states_microvolt_per_K": {"300 K": [-286, -114, -23, null], "600 K": [-376, -187, -46, null], "900 K": [-427, -233, -69, null]}, "seebeck_coefficient_by_axis_microvolt_per_K": {"a": {"300 K": [-336, -154, -42, null], "600 K": [-427, -235, -84, null], "900 K": [-483, -289, -123, null]}, "c": {"300 K": [-336, -154, -43, null], "600 K": [-427, -235, -85, null], "900 K": [-485, -290, -127, null]}}, "conductivity_over_relaxation_time_1e18_per_ohm_m_s": {"300 K": [0.094, 0.93, 8.3, null], "600 K": [0.09, 0.89, 8.2, null], "900 K": [0.086, 0.86, 8.0, null]}, "conductivity_over_relaxation_time_by_axis_1e18_per_ohm_m_s": {"a": {"300 K": [0.1, 0.99, 8.9, null], "600 K": [0.097, 0.96, 8.7, null], "900 K": [0.093, 0.92, 8.5, null]}, "c": {"300 K": [0.08, 0.79, 7.1, null], "600 K": [0.077, 0.76, 7.0, null], "900 K": [0.074, 0.73, 6.9, null]}}, "fermi_level_above_the_conduction_band_bottom_eV": {"300 K": [-0.03, 0.04, 0.25, null], "600 K": [-0.13, 0.01, 0.24, null], "900 K": [-0.24, -0.05, 0.22, null]}, "conductivity_mass_in_electron_masses": {"300 K": [0.3, 0.3, 0.34, null], "600 K": [0.31, 0.32, 0.35, null], "900 K": [0.33, 0.33, 0.35, null]}, "seebeck_mass_in_electron_masses": {"300 K": [0.29, 0.29, 0.31, null], "600 K": [0.3, 0.3, 0.32, null], "900 K": [0.31, 0.31, 0.34, null]}, "highest_power_factor_over_relaxation_time_1e10_W_per_m_K2_s": {"300 K": 2.2, "600 K": 7.3, "900 K": 16}, "doping_at_that_power_factor_per_cm3": {"300 K": 1e+19, "600 K": 4e+20, "900 K": 4e+20}, "seebeck_coefficient_at_that_power_factor_microvolt_per_K": {"300 K": -128, "600 K": -54, "900 K": -79}, "with_a_coefficient_of_at_least_100_microvolt_per_K": {"highest_power_factor_over_relaxation_time_1e10_W_per_m_K2_s": {"600 K": 6.2, "900 K": 13}, "doping_at_that_power_factor_per_cm3": {"600 K": 4e+19, "900 K": 2e+20}, "seebeck_coefficient_at_that_power_factor_microvolt_per_K": {"600 K": -132, "900 K": -101}}, "gap_of_these_bands_eV": 4.19}, "ground_state": {"method": "r²SCAN", "program": "dft", "energy_above_hull_meV_per_atom": 29, "magnetic_order": "none"}, "notes_on_the_results": {"notes": ["The bands are r²SCAN's, corrected by a fit to HSE06's own levels at 58 k-points. Near the edges the fit misses a point that is left out of it by about 2 meV, on average.", "The bands have a gap of 4.19 eV, against a gap of 3.32 eV in r²SCAN with spin–orbit coupling.", "Within 0.3 eV of their bottom, the conduction bands have minima at Γ (one valley).", "A null Seebeck coefficient at one doping is where the Fermi level would lie over 0.5 eV beyond the gap, which wasn't calculated.", "The highest power factor is sought among the dopings of 10¹⁷ to 10²¹ per cm³ that give the coefficient the carriers' own sign, and leave the Fermi level within 0.5 eV of the gap. At 600 and 900 K it is still rising at one of those limits. At 600 and 900 K its coefficient is under 100 μV/K in size, so the carriers' own conduction of heat would leave a poor thermoelectric."], "on_the_method": {"known_error": "In our only tests with gaps over 1 eV in r²SCAN, on three oxides and TiCoSb, whose gaps reach 2.2 eV, it fell short of all 14 measured coefficients, typically by a third."}}, "run_times": {"this_property": ["r²SCAN+SOC single point with band energies, 2 runs (8 atoms, 5×5×5 k-mesh): 7 s (bands at 50 k-points) and 16 s (bands at 179 k-points) on 16 vCPUs (AMD EPYC).", "r²SCAN+SOC single point with band energies, 3 runs (8 atoms, 5×5×5 k-mesh): from 12 s (bands at 10 k-points) to 17 s (bands at 23 k-points) on 4 vCPUs (AMD EPYC), summing to 44 s.", "Gaussian-process model of a hybrid's correction to the bands, 3 runs: 1 to 2 s each on 4 vCPUs, summing to 5 s.", "HSE06+SOC single point with band energies, 2 runs (8 atoms, 75 k-points, light settings): 70 s (bands at 20 k-points) and 78 s (bands at 26 k-points) on 16 vCPUs (AMD EPYC).", "BoltzTraP2, band interpolation and Boltzmann transport (8 atoms, 12 bands, 200 irreducible k-points): 8 s on 4 vCPUs (Intel Xeon).", "BoltzTraP2, band interpolation and search for valleys (8 atoms, 12 bands, 200 irreducible k-points): 4 s on 4 vCPUs (Intel Xeon).", "Together these used 50 vCPU-minutes."]}}